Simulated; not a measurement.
{"formula": "NaScO2", "space_group": "R-3m", "property": "Seebeck coefficient against doping and temperature", "of": {"carriers": "electrons"}, "method": {"name": "Boltzmann equation at a constant relaxation time, on HSE06's bands with spin–orbit coupling, as our own script fitted them to its levels and r²SCAN's", "program": "The DFT code and BoltzTraP2 26.3.1", "known_error": "In our only tests with gaps over 1 eV in r²SCAN, on three oxides and TiCoSb, whose gaps reach 2.2 eV, it fell short of all 14 measured coefficients, typically by a third."}, "notes": ["BoltzTraP2 interpolated the bands from 280 k-points that symmetry leaves distinct, and misses further points near the edges by about 1 meV.", "Each mass is that of one parabolic band with as many electrons and the same conductivity or Seebeck coefficient.", "The values without an axis are for grains of all orientations side by side.", "While one sign of carrier conducts, the coefficient depends on how the relaxation time changes with energy, and not on its length. The second set of values has scattering in proportion to the density of states, which in doped crystals missed measurements by more, nearly always falling short, and sometimes had the wrong sign.", "Doping only moves the Fermi level in the static crystal's bands, which is crude at 10²¹ per cm³. Phonon drag and polarons are left out, and whether the crystal can be so doped or so heated isn't calculated.", "The remaining notes are on the crystal's structure and ground state.", "The gap in r²SCAN is typically 20 to 30% too narrow, by our tests."], "caution": "Some of these results are doubtful; see the notes after them.", "structure": {"cell": {"a": 3.156, "c": 16.187}, "sites": [["Na", "3a", 0, 0, 0], ["Sc", "3b", 0, 0, 0.5], ["O", "6c", 0, 0, 0.2349]], "relaxed_in": "r²SCAN", "starting_structure": "a measured one from the Crystallography Open Database"}, "values": {"net_doping_per_cm3": [1e+18, 1e+19, 1e+20, 1e+21], "seebeck_coefficient_microvolt_per_K": {"300 K": [-611, -414, -222, -75], "600 K": [-704, -506, -310, -135], "900 K": [-760, -562, -366, -181]}, "seebeck_coefficient_with_scattering_by_density_of_states_microvolt_per_K": {"300 K": [-559, -362, -176, -45], "600 K": [-650, -452, -257, -88], "900 K": [-702, -504, -307, -126]}, "seebeck_coefficient_by_axis_microvolt_per_K": {"a": {"300 K": [-612, -415, -224, -77], "600 K": [-707, -509, -314, -140], "900 K": [-767, -569, -372, -188]}, "c": {"300 K": [-608, -410, -218, -68], "600 K": [-692, -494, -298, -118], "900 K": [-737, -539, -341, -152]}}, "conductivity_over_relaxation_time_1e18_per_ohm_m_s": {"300 K": [0.026, 0.26, 2.5, 24], "600 K": [0.024, 0.24, 2.4, 23], "900 K": [0.023, 0.23, 2.3, 22]}, "conductivity_over_relaxation_time_by_axis_1e18_per_ohm_m_s": {"a": {"300 K": [0.029, 0.29, 2.9, 28], "600 K": [0.028, 0.28, 2.8, 27], "900 K": [0.027, 0.27, 2.7, 26]}, "c": {"300 K": [0.018, 0.18, 1.8, 16], "600 K": [0.017, 0.17, 1.6, 15], "900 K": [0.014, 0.14, 1.4, 13]}}, "fermi_level_above_the_conduction_band_bottom_eV": {"300 K": [-0.12, -0.06, 0.01, 0.14], "600 K": [-0.29, -0.17, -0.05, 0.12], "900 K": [-0.49, -0.31, -0.13, 0.08]}, "conductivity_mass_in_electron_masses": {"300 K": [1.1, 1.1, 1.1, 1.2], "600 K": [1.2, 1.2, 1.2, 1.2], "900 K": [1.2, 1.2, 1.2, 1.3]}, "seebeck_mass_in_electron_masses": {"300 K": [2.5, 2.5, 2.5, 2.6], "600 K": [2.6, 2.6, 2.6, 2.6], "900 K": [2.6, 2.6, 2.6, 2.7]}, "highest_power_factor_over_relaxation_time_1e10_W_per_m_K2_s": {"300 K": 15, "600 K": 42, "900 K": 72}, "doping_at_that_power_factor_per_cm3": {"300 K": 4e+20, "600 K": 1e+21, "900 K": 1e+21}, "seebeck_coefficient_at_that_power_factor_microvolt_per_K": {"300 K": -130, "600 K": -135, "900 K": -181}, "gap_of_these_bands_eV": 5.81}, "ground_state": {"method": "r²SCAN", "program": "dft", "energy_above_hull_meV_per_atom": 0, "magnetic_order": "none"}, "notes_on_the_results": {"notes": ["The bands are r²SCAN's, corrected by a fit to HSE06's own levels at 64 k-points. Near the edges the fit misses a point that is left out of it by about 3 meV, on average.", "The bands have a gap of 5.81 eV, against a gap of 4.58 eV in r²SCAN with spin–orbit coupling.", "Within 0.3 eV of their bottom, the conduction bands have minima at the zone-boundary point k = (0, 0.5, 1) (3 valleys). Here k is in the reciprocal axes of the conventional cell. Valleys with a barrier of under 15 meV between them count as one.", "The highest power factor is sought among the dopings of 10¹⁷ to 10²¹ per cm³ that give the coefficient the carriers' own sign, and leave the Fermi level within 0.5 eV of the gap. At 600 and 900 K it is still rising at one of those limits.", "The remaining notes are on the crystal's structure and ground state.", "Learned potentials relaxed some other structures of this formula and put them higher, and DFT didn't calculate them, so one may still be lower."]}, "run_times": {"this_property": ["r²SCAN+SOC single point with band energies, 4 runs (4 atoms, 196 k-points): from 6 s (bands at 8 k-points) to 13 s (bands at 98 k-points) on 4 vCPUs (AMD EPYC), summing to 34 s.", "r²SCAN+SOC single point with band energies (4 atoms, 196 k-points, bands at 199 k-points): 9 s on 16 vCPUs (AMD EPYC).", "Gaussian-process model of a hybrid's correction to the bands, 3 runs: 1 to 2 s each on 4 vCPUs (AMD EPYC), summing to 4 s.", "HSE06+SOC single point with band energies, 2 runs (4 atoms, 108 k-points, light settings): 20 s (bands at 20 k-points) and 22 s (bands at 28 k-points) on 16 vCPUs (AMD EPYC).", "BoltzTraP2, band interpolation and Boltzmann transport (4 atoms, 5 bands, 280 irreducible k-points): 10 s on 4 vCPUs (AMD EPYC).", "BoltzTraP2, band interpolation and search for valleys (4 atoms, 5 bands, 280 irreducible k-points): 8 s on 4 vCPUs (AMD EPYC).", "Together these used 17 vCPU-minutes."]}}